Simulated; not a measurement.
{"formula": "C8H18N2O4", "space_group": "P-1", "property": "band gap", "method": {"name": "HSE06, without phonons or spin–orbit coupling, but for the values that name the coupling", "program": "dft", "known_error": "In our tests on crystals of molecules or rare-gas atoms, HSE06's gap was 2 to 4.6 eV narrower than our G₀W₀'s and 3.8 narrower than one measured band gap, though 0.3 above one edge of absorption."}, "notes": ["HSE06's band edges were sought on its k-mesh, at points where the ground state's bands lie at or near their edges, and where its own levels pointed to a narrower gap. So a place that symmetry doesn't fix is usually taken from those bands, and is only rough.", "Coordinates of k are in the reciprocal axes of the conventional cell."], "structure": {"cell": {"a": 5.706, "b": 6.73, "c": 7.316, "alpha": 117.12, "beta": 99.74, "gamma": 91.49}, "sites": [["C", "2i", 0.0288, 0.1486, 0.3261], ["C", "2i", 0.108, 0.7174, 0.5053], ["C", "2i", 0.4241, 0.3274, 0.0493], ["C", "2i", 0.4658, 0.7259, 0.1397], ["H", "2i", 0.031, -0.0199, 0.3134], ["H", "2i", 0.0598, 0.8676, 0.825], ["H", "2i", 0.2135, 0.224, 0.3647], ["H", "2i", 0.2296, 0.3201, 0.0107], ["H", "2i", 0.2711, 0.7185, 0.1002], ["H", "2i", 0.2946, 0.4278, 0.7343], ["H", "2i", 0.4379, 0.602, 0.3492], ["H", "2i", 0.4712, 0.2134, 0.1143], ["H", "2i", 0.4617, 0.1067, 0.7338], ["O", "2i", 0.0031, 0.3871, 0.6833], ["O", "2i", 0.3312, 0.7236, 0.561], ["N", "2i", 0.483, 0.4415, 0.7839]], "relaxed_in": "r²SCAN+rVV10", "starting_structure": "a measured one from the Crystallography Open Database"}, "values": {"band_gap_eV": 6.78, "gap_type": "indirect", "valence_top_at": "zone-boundary point k = (0.5, 0, −0.5)", "conduction_bottom_at": "near k = (0.17, 0.01, 0.37)", "least_direct_gap_eV": 6.91, "least_direct_gap_at": "near k = (0.39, 0.01, 0.34)", "band_gap_with_spin_orbit_eV": 6.78}, "ground_state": {"method": "r²SCAN+rVV10", "program": "dft", "energy_above_hull_meV_per_atom": 93, "band_gap_eV": 5.44, "magnetic_order": "none"}, "notes_on_the_results": {"notes": ["Spin–orbit coupling doesn't change the gap in r²SCAN on this structure, and so is taken not to change HSE06's.", "The remaining notes are on the crystal's structure and ground state.", "Its volume ends 6% smaller than in the measured structure from which it began. The calculation leaves out thermal and zero-point expansion."]}, "run_times": {"this_property": ["HSE06 single point with band energies (32 atoms, 36 k-points, bands at 9 k-points): 22 s on 16 vCPUs (AMD EPYC).", "r²SCAN single point (32 atoms, 36 k-points): 7 s on 4 vCPUs (AMD EPYC).", "r²SCAN single point (32 atoms, 180 k-points): 12 s on 16 vCPUs (AMD EPYC).", "r²SCAN single point with band energies, 3 runs (32 atoms, 36 k-points): from 6 s (bands at 38 k-points) to 11 s (bands at 156 k-points) on 16 vCPUs (AMD EPYC), summing to 23 s.", "r²SCAN+SOC single point with band energies (32 atoms, 36 k-points, with a search for the band edges over many further k-points): 12 s on 16 vCPUs (AMD EPYC).", "Together these used 19 vCPU-minutes.", "Of these, the runs added for a study of the band edges with spin–orbit coupling (methods run: r²SCAN, r²SCAN+SOC) used 13 vCPU-minutes.", "A calculation may also rest on runs that weren't added for it."]}}